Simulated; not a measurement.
{"formula": "BaScAs", "space_group": "P4/nmm", "property": "orbital make-up of the electronic states", "method": {"name": "r²SCAN+rVV10, with Löwdin's projections of the states", "program": "our DFT code", "known_error": "In our tests on 61 crystals, our DFT code and VASP agreed within 0.05 eV on a centre and 1 point on a share nine times in ten, but another choice of orbitals often changes a share by 10 to 60% of itself, and typically moves a centre by 0.1 eV, or by 0.3 for an early metal's d and 0.7 for a metal's p."}, "notes": ["Our DFT code projects the states on free atoms' orbitals, made orthogonal by Löwdin's method, and our own script averages over energy, so counts and shares are approximate.", "A shell's centre is the mean energy of the middle 80% of its filled states, over all its element's atoms, and its marks are the means around their 10% and 90% points. Its count includes its share of the bonds, so a formally empty shell has one too.", "Energies are from the Fermi level, and states are counted down to −17 eV. A shell may have gaps between its marks, so its centre is a mean and needn't be a level. Weight in a distant band can pull a mark far out, and the centre too.", "Densities of states are of both spins, and are converged to about 5%, except beside narrow peaks and in dips. Those at the Fermi level are averaged over about 0.1 eV, so beside a steep edge they take in its tail.", "The rest of the states lies in shells that aren't named, such as most elements' outer s, or in no orbital, as between the atoms. Most metals' empty p shells aren't projected on, so their neighbours' counts and shares take in part of that weight.", "The empty d shell of Ba is projected on for the shares, and not for the counts.", "The d shells of Ba and Sc are wide enough to take in part of the neighbours' states, so their weight in the filled states and at the Fermi level can be too high.", "These states are calculated without spin–orbit coupling, which would split Ba 5p.", "The remaining notes are on the crystal's structure and ground state.", "r²SCAN+rVV10 can give a metal moments that are too large, or that the real one lacks, and can choose the wrong order."], "structure": {"origin_choice": 2, "cell": {"a": 4.342, "c": 10.506}, "sites": [["Ba", "2c", 0.25, 0.25, 0.3081], ["Sc", "2a", 0.75, 0.25, 0], ["As", "2c", 0.25, 0.25, 0.8338]], "relaxed_in": "r²SCAN+rVV10", "starting_structure": "a calculated one from the Alexandria database"}, "values": {"filled_shells": {"Ba 5p": {"electrons_per_atom": 6.0, "centre_eV": -14.46, "lower_mark_eV": -14.7, "upper_mark_eV": -14.2}, "Sc 3d": {"electrons_per_atom": 2.0, "centre_eV": -1.79, "lower_mark_eV": null, "upper_mark_eV": -0.2}, "As 4s": {"electrons_per_atom": 1.7, "centre_eV": -10.96, "lower_mark_eV": -11.4, "upper_mark_eV": -9.8}, "As 4p": {"electrons_per_atom": 4.5, "centre_eV": -2.99, "lower_mark_eV": -4.0, "upper_mark_eV": -2.2}}, "states_at_the_fermi_level_per_eV_per_atom": 0.73, "mean_states_per_eV_per_atom_in_ranges_from_the_fermi_level": {"−1.5 to 0 eV": 0.44, "−0.3 to 0 eV": 0.67, "0 to 0.3 eV": 0.71, "0 to 1.5 eV": 0.88}, "shares_at_the_fermi_level_percent": {"Sc 3d": 46, "Ba 5d": 33, "As 4p": 6, "As 4s": 1, "the rest": 15}, "states_at_the_fermi_level_per_eV_per_atom_of_its_element": {"Ba 5d": 0.71, "Sc 3d": 1.01, "As 4s": 0.016, "As 4p": 0.12}}, "ground_state": {"method": "r²SCAN+rVV10", "program": "our DFT code", "energy_above_hull_meV_per_atom": 27, "magnetic_order": "ferromagnetic"}, "notes_on_the_results": {"notes": ["Part of Sc 3d lies far down, among the s bands, which pull its lower mark down to −5.7 eV, so that isn't given as a value.", "Within 1.5 eV of the Fermi level the density of states, per eV and atom and averaged over about 0.1 eV, is highest (1.49) at +0.80 eV. It stays above half of that from +0.58 to +1.23 eV. Unaveraged, it is under 0.002, as in a gap or a very light band, from about −1.93 to −1.43 eV."]}, "run_times": {"this_property": ["Our DFT code, r²SCAN+rVV10 single point with density of states, 4 runs (6 atoms, 256 k-points, 1,575-point k-mesh for the density of states, spin-polarised): 42 s to 1.9 min each on 16 vCPUs (AMD EPYC), summing to 5.2 min.", "Of these, the runs added for the analysis of the shells (methods run: r²SCAN+rVV10) used 41 vCPU-minutes.", "Of these, the runs added for the analysis of the Fermi level (methods run: r²SCAN+rVV10) used 42 vCPU-minutes.", "A calculation may also rest on runs that weren't added for it."]}}